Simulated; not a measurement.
{"formula": "Mg3HgSe4", "space_group": "Pmn2_1", "property": "band gap under pressure", "method": {"name": "r²SCAN+rVV10, from cells of slightly less and more volume with the shape and atoms relaxed, at 0 K", "program": "dft", "known_error": "In our tests of r²SCAN on nine mostly stiff crystals without moments, the gap's dE/d ln V was on average 1.0 eV from the measured one and its dE/dP 7 meV per GPa, though a soft crystal's error per GPa can be many times that."}, "notes": ["The slopes leave out spin–orbit coupling, which can change them.", "The remaining notes are on the crystal's structure and ground state.", "The gap in r²SCAN+rVV10 is typically 20 to 30% too narrow, by our tests."], "structure": {"cell": {"a": 8.466, "b": 7.33, "c": 6.896}, "sites": [["Mg", "2a", 0, 0.1674, 0], ["Mg", "4b", 0.2496, 0.3337, 0.4996], ["Hg", "2a", 0, 0.833, 0.5028], ["Se", "2a", 0, 0.1767, 0.372], ["Se", "2a", 0, 0.8342, 0.8905], ["Se", "4b", 0.2425, 0.3378, 0.8718]], "relaxed_in": "r²SCAN+rVV10", "starting_structure": "a calculated one from the Alexandria database"}, "values": {"gap_slope_with_pressure_meV_per_GPa": 66.0, "gap_slope_with_log_volume_eV": -3.36, "least_direct_gap_slope_with_log_volume_eV": -3.36, "hydrostatic_bulk_modulus_GPa": 51.0}, "ground_state": {"method": "r²SCAN+rVV10", "program": "dft", "energy_above_hull_meV_per_atom": 30, "band_gap_eV": 2.1, "band_gap_with_spin_orbit_eV": 2.0, "magnetic_order": "none"}, "notes_on_the_results": {"notes": ["With 2% less and more volume (steps of 0.02 in ln V), and the shape and atoms relaxed, the pressure changes by +1.06 and −0.98 GPa, which is a bulk modulus of 51.0 GPa. Each 1% of volume changes a by 0.35%, b by 0.34% and c by 0.32%.", "The r²SCAN+rVV10 gap changes by +67 meV when squeezed and by −67 meV when stretched, so dE/d ln V is −3.36 eV and dE/dP is 66.0 meV per GPa.", "The gap stays direct, so the least direct gap has nearly the same slope."]}, "run_times": {"this_property": ["r²SCAN+rVV10 relaxation in a fixed cell, 6 runs (16 atoms, 96 k-points): from 17 s (1 step) to 49 s (5 steps) on 16 vCPUs (AMD EPYC), summing to 3.2 min.", "r²SCAN+rVV10 single point with band energies, 3 runs (16 atoms, 24 k-points, bands at 30 k-points): 14 to 16 s each on 16 vCPUs (AMD EPYC), summing to 46 s.", "Together these used 64 vCPU-minutes."]}}